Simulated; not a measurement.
{"formula": "Mg2CdS3", "space_group": "Fdd2", "property": "refractive index and optical absorption", "method": {"name": "r²SCAN by independent particles, moved to HSE06's gap, without excitons, local fields, phonons or spin–orbit coupling", "program": "dft", "known_error": "In our tests on 54 crystals with direct gaps over 1.2 eV, it missed the refractive index measured below the gap by 3% on average, while Abbe numbers were about a quarter too high, and absorption near the edge was often only half the measured."}, "notes": ["The onsets share the error of HSE06's gap. In our tests on 150 semiconductors to which it gave 1 to 4 eV, HSE06 missed the measured gap by 0.3 eV on average, and was up to about 1 eV too narrow in ionic ones.", "The remaining notes are on the crystal's structure and ground state.", "The gap in r²SCAN is typically 20 to 30% too narrow, by our tests."], "structure": {"cell": {"a": 8.102, "b": 24.308, "c": 11.464}, "sites": [["Mg", "8a", 0, 0, 0], ["Mg", "8a", 0, 0, 0.4994], ["Mg", "16b", 0.0008, 0.166, 0.4989], ["Cd", "16b", 0.0007, 0.3319, 0.4992], ["S", "16b", 0.0003, 0.2464, 0.3703], ["S", "16b", 0.0077, 0.0814, 0.8751], ["S", "16b", 0.0073, 0.4171, 0.8775]], "relaxed_in": "r²SCAN", "starting_structure": "a calculated one from the Alexandria database"}, "values": {"refractive_index_at_long_wavelengths": 2.07, "electronic_permittivity": 4.28, "refractive_index_at_589_nm": 2.14, "refractive_index_at_589_nm_by_polarisation": {"along a": 2.15, "along b": 2.15, "along c": 2.14}, "birefringence_at_long_wavelengths": 0.004, "birefringence_at_589_nm": 0.006, "abbe_number": 19, "onset_of_direct_absorption_at_1_per_μm_eV": 3.6, "onset_above_band_gap_eV": 0.03, "onset_of_direct_absorption_at_10_per_μm_eV": 4.46, "direct_absorption_at_589_nm_per_μm": 0, "efficiency_of_an_ideal_solar_cell_0.5_μm_thick_by_direct_absorption_percent": 0.9}, "ground_state": {"method": "r²SCAN", "program": "dft", "energy_above_hull_meV_per_atom": 21, "magnetic_order": "none"}, "notes_on_the_results": {"notes": ["Every transition is moved up by 0.49 eV, which makes the least direct gap 3.57 eV, as in HSE06. That is also its band gap.", "The transition across r²SCAN's least direct gap, at Γ, is allowed: its Kane energy 2|p|²/m is 5.56 eV, as a mean over polarisations (9.4 along a, 0.00 along b and 7.3 along c). That is summed over the 2 transitions within about 0.03 eV of the lowest. Another strong transition lies only 0.05 eV higher, and isn't counted.", "The polarisations' onsets lie close together: their spread, from where one reaches 1 per μm to where all do, is 0.03 eV.", "Up to 11 eV, the mean ε₂, smoothed, has peaks of 7.7 at 7.0 eV and 7.7 at 9.0 eV."]}, "run_times": {"this_property": ["HSE06 single point (24 atoms, 15 k-points): 22 s on 16 vCPUs (AMD EPYC).", "r²SCAN single point with independent-particle optics, 2 runs (24 atoms, 32 k-points): 48 s (1 k-point for the optics, 47 empty bands) and 10 min (104 empty bands) on 4 vCPUs (AMD EPYC).", "Together these used 49 vCPU-minutes."]}}